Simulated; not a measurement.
{"formula": "Y3CoZn2", "space_group": "Pnma", "property": "relaxed structure and formation energy", "method": {"name": "r²SCAN", "program": "dft", "known_error": "On magnetic metals in our tests, it missed measured formation enthalpies by 0.08 eV per atom and volumes by 2% on average. Its competing phases and elements may have used any of our builds. Put on one zero, their energies agreed within 0.13 meV per atom in nine of ten, but about one magnetic run in fifty ended in another state."}, "notes": ["A learned potential took the relaxation's first steps, and DFT finished it. No distortion of lower symmetry was looked for, except any that an order of spins or orbitals brings, so the crystal may be unstable against one.", "The hull is built from a list of measured and predicted phases of these elements, in the same method. Most of those were relaxed by a learned potential and then loosely by DFT, which in a few left the potential's cell as it was.", "In our tests the cohesive energies of 22 transition metals missed by 0.4 eV per atom on average, and a compound carries its elements' errors in proportion.", "The states at the Fermi level are averaged over about 0.1 eV.", "A label such as Y1 counts that element's sites, in the structure's order.", "The formation energy is relative to hcp Y (ferromagnetic in r²SCAN, unlike the real metal; the moments lower that metal by about 40 meV per Y atom), ferromagnetic fcc Co (lower in r²SCAN than its usual form) and hcp Zn.", "Our list of phases has no other structure of this formula, so none was compared.", "r²SCAN puts the magnetic metals Cr, Fe and Co too low in energy beside many of their compounds, so one that has been made can seem unstable, most of all where that element is among its competing phases. In our tests, the formation energies of CoSb, Co₂P, Zr₂Co, HfCo₂, FeGe, FeSi and Cr₃Si lay about 0.1 to 0.2 eV per atom above measured ones, but those of Pt's alloys with Cr or Fe (CrPt₃, FePt, FePt₃ and Fe₃Pt) lay about as far below.", "A non-collinear magnetic order, of which none was calculated, may be lower.", "r²SCAN can give a metal moments that are too large, or that the real one lacks, and can choose the wrong order."], "caution": "Some of these results are doubtful; see the notes after them.", "structure": {"cell": {"a": 12.435, "b": 4.933, "c": 8.58}, "sites": [["Y", "4c", 0.0843, 0.25, 0.0916], ["Y", "4c", 0.2506, 0.25, 0.7514], ["Y", "4c", 0.4146, 0.25, 0.0762], ["Co", "4c", 0.1501, 0.25, 0.4147], ["Zn", "4c", 0.3433, 0.25, 0.4173], ["Zn", "4c", 0.501, 0.25, 0.7537]], "relaxed_in": "r²SCAN", "before_relaxation": {"source": "a calculated one from the Alexandria database", "space_group": "Pnma", "cell": {"a": 11.846, "b": 4.356, "c": 10.531}, "sites": [["Y", "4c", 0.0548, 0.25, 0.118], ["Y", "4c", 0.2362, 0.25, 0.7904], ["Y", "4c", 0.391, 0.25, 0.058], ["Co", "4c", 0.1183, 0.25, 0.3678], ["Zn", "4c", 0.2958, 0.25, 0.4946], ["Zn", "4c", 0.4878, 0.25, 0.7992]]}}, "values": {"formation_energy_eV_per_atom": -0.271, "energy_above_hull_meV_per_atom": 29, "cohesive_energy_eV_per_atom": 3.61, "band_gap_eV": 0.0, "states_at_fermi_level_per_eV_per_atom": 0.57, "unenhanced_sommerfeld_coefficient_mJ_per_K2_per_mol_of_atoms": 1.35, "density_g_per_cm3": 5.76, "volume_Å3_per_atom": 21.93, "magnetic_order": "antiferromagnetic", "kind_of_order_is_decided_in_this_method": true, "net_moment_μB_per_formula_unit": 0.0, "dimensions_of_bonding": 3, "is_polar": false, "nearest_neighbours_Å": {"Co–Zn": 2.4, "Y–Co": 2.89, "Y–Zn": 2.97}, "neighbours": {"Y1": "1 Co at 2.89 Å, 6 Zn (1 at 3.00, 4 at 3.02 and 1 at 3.14 Å) and 6 Y at 3.49 to 3.60 Å", "Y2": "5 Zn at 3.08 to 3.11 Å, 3 Co (2 at 3.09 and 1 at 3.15 Å) and 6 Y at 3.45 to 3.58 Å", "Y3": "3 Co (1 at 2.93 and 2 at 2.94 Å), 4 Zn (1 at 2.97, 2 at 3.05 and 1 at 3.06 Å) and 6 Y at 3.45 to 3.55 Å", "Co": "1 Zn at 2.40 Å and 7 Y at 2.89 to 3.15 Å", "Zn1": "1 Co at 2.40 Å and 7 Y at 3.00 to 3.09 Å", "Zn2": "8 Y at 2.97 to 3.14 Å"}, "shortest_distances_of_other_pairs_Å": {"Zn–Zn": 3.46}, "lowest_mixture_of_other_formulas": [{"formula": "Y4CoZn3", "space_group": "P4/mmm", "share_of_atoms": 0.889, "formation_energy_eV_per_atom": -0.322, "structure_is_from": "Alexandria"}, {"formula": "YCo", "space_group": "R-3m", "share_of_atoms": 0.111, "formation_energy_eV_per_atom": -0.116, "structure_is_from": "the Materials Project"}], "energy_above_that_mixture_meV_per_atom": 29}, "notes_on_the_results": {"notes": ["The crystal's relaxation moved far from the starting structure."]}, "run_times": {"relaxation_and_ground_state": ["The learned potential PET-OMat, first guess at the structure, which DFT may not use (24 atoms): 8 s on 4 vCPUs (Intel Xeon).", "r²SCAN single point (24 atoms, 20 k-points, spin-polarised): 61 s on 4 vCPUs (Intel Xeon).", "r²SCAN single point, 21 runs: from 9 s (24 atoms, 96 k-points, light settings) to 2.3 min (48 atoms, 54 k-points, spin-polarised, light settings) on 16 vCPUs, summing to 16 min.", "r²SCAN relaxation, 3 runs (24 atoms, spin-polarised): from 63 s (96 k-points, 3 steps) to 2.6 min (84 k-points, 12 steps) on 16 vCPUs (Intel Xeon), summing to 5.1 min.", "r²SCAN single point with band energies (24 atoms, 168 k-points, bands at 102 k-points, spin-polarised): 4.2 min on 16 vCPUs (Intel Xeon).", "Together these used 6.9 vCPU-hours."]}}